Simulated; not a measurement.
{"formula": "YScV2O8", "space_group": "I-4m2", "property": "piezoelectric response", "method": {"name": "r²SCAN, from the Berry phases and stresses of strained cells, the Born charges and the vibrations at Γ, at 0 K", "program": "dft", "known_error": "In our tests of r²SCAN on three crystals like wurtzite, d₃₃ was 2 to 20% from the measured one, and a soft crystal's coefficients, or those whose electrons' and atoms' parts largely cancel, can be much further off."}, "notes": ["The coefficients are the independent ones of one domain, in Voigt's notation, with x along a and y in the plane of a and b. e is for a held strain, and d for a free crystal. Both change sign in the inverted crystal.", "The remaining notes are on the crystal's structure and ground state.", "In our tests on thirteen oxides of pentavalent V, the gap in r²SCAN was from 13% narrower than the measured one to 30% wider, and more often wider."], "values": {"largest_longitudinal_e_C_per_m2": 0.17, "largest_longitudinal_d_pC_per_N": 0.9, "largest_shear_d_pC_per_N": 4.5, "size_of_hydrostatic_d_pC_per_N": 0.0, "largest_longitudinal_g_mV_m_per_N": 6.7, "largest_thickness_coupling_k2_percent": 0.1, "largest_shear_thickness_coupling_k2_percent": 0.4, "largest_clamped_film_e31f_C_per_m2": 0.44, "largest_harvesting_figure_GPa": 0.9, "e_C_per_m2": {"e15": -0.01, "e31": -0.44}, "d_pC_per_N": {"d15": -0.1, "d31": -2.2}, "elastic_constants_GPa": {"C11": 259, "C12": 64.1, "C13": 97.6, "C33": 322, "C44": 44.9, "C66": 24.6}}, "structure": {"cell": {"a": 6.968, "c": 6.186}, "sites": [["Y", "2a", 0, 0, 0], ["Sc", "2c", 0, 0.5, 0.25], ["V", "2b", 0, 0, 0.5], ["V", "2d", 0, 0.5, 0.75], ["O", "8i", 0.1923, 0, 0.6717], ["O", "8i", 0.3169, 0, 0.0685]], "relaxed_in": "r²SCAN", "starting_structure": "a calculated one, made by putting other elements into a structure from the Materials Project or the Crystallography Open Database and relaxing it with the learned potential PET-OMat"}, "ground_state": {"method": "r²SCAN", "program": "dft", "energy_above_hull_meV_per_atom": 17, "magnetic_order": "none"}, "notes_on_the_results": {"notes": ["The longitudinal e is largest in size along (x, y, z) = (0.82, 0.00, 0.58), at −0.17 C/m². Of that, 0.00 comes from the electrons with the atoms held, and −0.17 from the atoms' shifts, to which the vibration at 163 cm⁻¹ (75% Sc and 18% Y, by kinetic energy) gives −0.34.", "A plate's most nearly longitudinal thickness vibration has a coupling k² of up to 0.1%, with the plate's normal along (x, y, z) = (0.85, 0.00, 0.52). Along it, the static permittivity with the cell held is 15.3, and the stiffness against stretching is 236 GPa. A shear thickness vibration's k² is up to 0.4%, with the normal along (x, y, z) = (0.50, 0.50, 0.71). Its motion is along (x, y, z) = (0.71, −0.71, 0.00), with an e of 0.22 C/m² in size and a stiffness at zero field of 70.8 GPa. The static permittivity along that normal is 18.3.", "In a film that its substrate holds in the plane, the transverse coefficient e₃₁,f, which is the charge on its faces for a stretch in the plane, is up to 0.44 C/m² in size, with the film's normal along c. With that normal, e₃₁,f is −0.44 C/m² for a stretch along (x, y, z) = (1.00, 0.00, 0.00), against +0.44 for one across that. Of the −0.44, +0.01 comes from the electrons with the atoms held, and −0.45 from the atoms' shifts, to which the vibration at 163 cm⁻¹ (75% Sc and 18% Y, by kinetic energy) gives −0.87. The harvesting figure e₃₁,f²/ε is up to 0.90 GPa, with the normal along (x, y, z) = (0.30, 0.00, 0.95), where e₃₁,f is 0.43 C/m² in size and the film's relative permittivity is 23.4.", "In size, the largest longitudinal d is 0.9 pC/N, along (x, y, z) = (0.82, 0.00, 0.58). The largest voltage coefficient g of a plate with electrodes on its faces, which is d over the free crystal's permittivity, both along its normal, is 6.7 mV m/N, along (x, y, z) = (0.88, 0.00, 0.48). The largest shear coefficient of any cut is 4.5 pC/N in size, with the field along c, and the shear in the plane normal to the field. The crystal isn't polar, so an equal pressure on all sides gives no polarisation."]}, "run_times": {"this_property": ["r²SCAN DFPT Γ-point phonons, permittivity and Born charges with their ground state (12 atoms, 4×4×4 k-mesh, further k-points of its own for the field's response): 19 s on 16 vCPUs (AMD EPYC).", "r²SCAN single point with Berry-phase polarisation, 5 runs (12 atoms, 5×5×5 k-mesh): 11 to 19 s each on 4 vCPUs (AMD EPYC), summing to 71 s.", "Together these used 9.8 vCPU-minutes."]}}